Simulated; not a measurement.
{"formula": "Rb7O2I3", "space_group": "Cmmm", "property": "spin–orbit splittings at the band edges", "method": {"name": "r²SCAN with spin–orbit coupling", "program": "dft", "known_error": "In our tests on 11 semiconductors with no atom heavier than tellurium, r²SCAN's split-off energies were typically 5% under the measured ones (in Carrier and Wei, arXiv:cond-mat/0403409), while its gaps are usually too narrow, and its spin splittings have had only one test against measurement (Sakano et al., arXiv:1205.3005)."}, "notes": ["The bands, and so the gap, were made self-consistent with spin–orbit coupling, with no atom moved.", "The crystal has an inversion, which with time reversal keeps every level twofold, so no band's spins are split.", "Coordinates of k are in the reciprocal axes of the conventional cell.", "The remaining notes are on the crystal's structure and ground state.", "The gap in r²SCAN+rVV10 is typically 20 to 30% too narrow, by our tests."], "caution": "The crystal's structure or ground state is in some doubt; see the notes after the results.", "structure": {"cell": {"a": 5.58, "b": 27.8, "c": 5.444}, "sites": [["Rb", "2a", 0, 0, 0], ["Rb", "4i", 0, 0.1949, 0], ["Rb", "4i", 0, 0.4024, 0], ["Rb", "4j", 0, 0.0981, 0.5], ["O", "4i", 0, 0.1005, 0], ["I", "2c", 0.5, 0, 0.5], ["I", "4j", 0, 0.3103, 0.5]], "relaxed_in": "r²SCAN+rVV10", "starting_structure": "a calculated one from the Alexandria database"}, "values": {"r²SCAN_gap_without_the_coupling_eV": 1.22, "r²SCAN_gap_with_the_coupling_eV": 1.23, "valence_top_at": "zone-boundary point k = (0, 1, 0)", "conduction_bottom_at": "Γ", "valence_spin_splitting_meV": 0, "valence_spin_splitting_coefficient_α_eV_Å": 0, "conduction_spin_splitting_meV": 0, "conduction_spin_splitting_coefficient_α_eV_Å": 0}, "ground_state": {"method": "r²SCAN+rVV10", "program": "dft", "energy_above_hull_meV_per_atom": 9, "magnetic_order": "none"}, "notes_on_the_results": {"notes": ["Without the coupling, neither edge is a threefold level that lies clear of the other bands, so no split-off energy is given.", "The remaining notes are on the crystal's structure and ground state.", "The crystal's strongest bonds, judged by their lengths, formed layers before its relaxation, and now form a three-dimensional network."]}, "run_times": {"this_property": ["r²SCAN single point, 2 runs (12 atoms): 10 s (32 k-points) and 35 s (100 k-points) on 4 vCPUs (Intel Xeon).", "r²SCAN single point with band energies (12 atoms, 32 k-points, bands at 45 k-points): 16 s on 16 vCPUs (Intel Xeon).", "r²SCAN single point with band energies (12 atoms, 32 k-points, bands at 8 k-points): 14 s on 4 vCPUs (Intel Xeon).", "r²SCAN+SOC single point with band energies (12 atoms, 32 k-points, with a search for the band edges over many further k-points): 13 s on 16 vCPUs (AMD EPYC).", "Together these used 12 vCPU-minutes."]}}